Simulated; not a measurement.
{"formula": "Ca2ScTaN4", "space_group": "P2/m", "property": "surface energy and band edges", "of": {"face": "(1 0 -1)", "terminations": ["CaTaN2, with N at 2.11 Å beneath it as cut", "N, with CaSc at 0.21 Å beneath it as cut"]}, "method": {"name": "r²SCAN on a slab", "program": "dft"}, "notes": ["The cut breaks 9.3 Ca–N (2.40 to 2.53 Å), 4.7 Sc–N (2.25 Å) and 4.7 Ta–N (2.11 Å) bonds per nm², for the two new faces together.", "The slab's two sides differ, so its energy and stress are their means, and any pair of numbers is in the order of the terminations.", "The slab is bare and stoichiometric. A learned potential (PET-OMat) chose its cut.", "The values leave out spin–orbit coupling."], "caution": "Some of these results are doubtful; see the notes after them.", "values": {"mean_surface_energy_J_per_m2": null, "ionisation_energy_eV": null, "electron_affinity_eV": null}, "structure": {"cell": {"a": 5.597, "b": 3.223, "c": 5.823, "beta": 108.54}, "sites": [["Ca", "1a", 0, 0, 0], ["Ca", "1e", 0.5, 0.5, 0], ["Sc", "1f", 0, 0.5, 0.5], ["Ta", "1g", 0.5, 0, 0.5], ["N", "2m", 0.2542, 0, 0.7099], ["N", "2n", 0.2752, 0.5, 0.2894]], "relaxed_in": "r²SCAN", "starting_structure": "a calculated one from the Alexandria database", "slab": {"atoms": 40, "thickness_A": 23.2, "surface_cell": {"a": 3.22, "b": 6.67, "gamma": 90.0}}}, "ground_state": {"method": "r²SCAN", "program": "dft", "energy_above_hull_meV_per_atom": 24, "magnetic_order": "none"}, "notes_on_the_results": {"notes": ["As cut, the slab seems to have an electric field inside, from a polar cut or from charge that passes between its sides, and it wasn't relaxed. Another termination of this face needn't have one. Such a field tilts a slab's levels, and makes its energy depend on its thickness. So its figures are unreliable, and none is given as a value.", "The remaining notes are on the crystal's structure and ground state.", "In r²SCAN, a gap as narrow as this crystal's is often half the real one, or less."], "on_the_method": {"known_error": "None applies, since it gives no value."}}, "run_times": {"this_property": ["The learned potential PET-OMat, first guess at the structure, which DFT may not use (8 atoms): 5 s on 4 vCPUs (AMD EPYC).", "The learned potential PET-OMat, screening and relaxations of candidate slabs, 3 runs (at most 128 atoms): from 31 s (1 face) to 2.7 min (13 faces) on 16 vCPUs, summing to 4.0 min.", "r²SCAN relaxation in a fixed cell, 4 runs (cell with vacuum): from 37 s (40 atoms, 16 k-points, 6 steps) to 2.4 min (88 atoms, 12 k-points, 8 steps) on 16 vCPUs (Intel Xeon), summing to 4.5 min.", "r²SCAN single point, 9 runs: from 15 s (40 atoms, 9 k-points, cell with vacuum) to 3.0 min (40 atoms, 153 k-points, cell with vacuum) on 16 vCPUs (Intel Xeon), summing to 11 min.", "r²SCAN single point, 3 runs (8 atoms): from 13 s (360 k-points) to 27 s (420 k-points) on 4 vCPUs (Intel Xeon), summing to 56 s.", "r²SCAN single point with band energies, 2 runs (cell with vacuum): 79 s (64 atoms, 25 k-points, bands at 20 k-points) and 2.5 min (88 atoms, 20 k-points, bands at 17 k-points) on 16 vCPUs (Intel Xeon).", "r²SCAN single point with band energies, 2 runs (8 atoms, bands at 1 k-point): 5 s (150 k-points) and 12 s (250 k-points) on 4 vCPUs (Intel Xeon).", "HSE06 single point with band energies, 2 runs (8 atoms, 150 k-points): 18 s (bands at 3 k-points) and 23 s (bands at 5 k-points) on 16 vCPUs (AMD EPYC).", "HSE06 single point (8 atoms, 150 k-points): 39 s on 16 vCPUs (AMD EPYC).", "HSE06 single point, 2 runs (cell with vacuum): 72 s (40 atoms, 9 k-points) and 3.6 min (56 atoms, 6 k-points) on 16 vCPUs (Intel Xeon).", "Together these used 7.9 vCPU-hours.", "These runs were for 3 cuts of its faces together."]}}